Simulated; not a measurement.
{"property": "adsorption energy", "adsorbate": "SiH4", "adsorbate_name": "silane", "adsorbate_formula": "H4Si", "surface": "bare anatase TiO₂(001)", "series": ["Adsorption of the hydrides of Si, P, S and Cl on bare anatase TiO₂(001), changing the element", "Adsorption of the chlorosilanes on bare anatase TiO₂(001), changing the number of Cl", "Adsorption of SiH4 on bare TiO₂ and SrTiO₃, changing the form and face", "Adsorption of SiH4 on anatase TiO₂(001), changing how the surface is ended"], "definition": "The energy of the slab with one adsorbate, less those of the relaxed clean slab and the free adsorbate, so that a negative one means binding. It has no zero-point, thermal or spin–orbit term.", "method": "Plane-wave PAW DFT, with a dipole correction and Gaussian smearing of 0.01 eV, extrapolated to none. r²SCAN+rVV10 relaxed the slabs at a cutoff of 570 eV with a shifted 2×2 mesh. rev-vdW-DF2, RPBE-D3, HSE06-D3 and ωB97M-V are self-consistent single points on those structures, at 510 eV (570 for ωB97M-V). D3 is the dftd3 library's, with zero damping for RPBE and Becke–Johnson damping for HSE06. The free adsorbate is in a box, at Γ. The DFT code's cutoffs are the middle of a smooth edge, and its single points have its search for lower electronic states. The slab's runs have no spin, and that with the adsorbate was tested for a magnetic state.", "slab": "The slab was cut from the bulk crystal, with 4 trilayers, of which the lowest 2 are held. Its back is bare and relaxed. Its cell has 72 O and 36 Ti, and one adsorbate on one side, which is 0.78 per nm².", "search": "The learned potential PET-MAD with D3 proposed poses from 80 starts and 48 further moves, and a second search proposed other sites for a product. DFT took a few steps in 12 trials, and went on to relax 4. The search was for the whole molecule, and didn't look for its reactions, whose products may lie much lower. Starts were put in contact, so a barrier may lie between the gas and a structure here.", "known_errors": "Against 25 measured energies of small molecules on bare MgO, TiO₂ and ZnO, r²SCAN+rVV10 passed our check. It missed them by 0.12 eV on average (20% of their mean), always binding too strongly, and changes between like cases by 0.08 eV (23%). The other methods' errors in the energies were 9% in rev-vdW-DF2, 17% in RPBE-D3, 24% in HSE06-D3 and 19% in ωB97M-V. None of those adsorbates had Si, so this case counts as unchecked. In 76 adsorptions of molecules on silicon and, less often, its oxide and nitride, mostly weak ones, the mean differences from our values corrected to CCSD(T) were 8% (0.05 eV) for r²SCAN+rVV10, 10% for rev-vdW-DF2, 12% for ωB97M-V, 15% for RPBE-D3 and 17% for HSE06-D3. In 70 random cases, two searches that were at least as thorough as this one differed by over 0.05 eV in five (by up to 1.2 eV, or about 50%), and in a sixth only one of them found a minimum with the molecule whole. So a lower structure is missed in a few per cent or more. In 25 cases, 1.3 to 2 times the area moved the energy by 0.02 eV on average (1%), and 0.19 at most. In 27 cases on nine crystalline faces, a slab half as thick again moved it by 0.01 eV on average (1%) and 0.08 at most, but on rutile TiO₂(110) the thickness moved it by up to 0.3 eV (12%).", "notes": ["This slab is the plain cut, which leaves out any reconstruction of the real clean face. An adsorbate can open its strained Ti–O–Ti bridges.", "The energies here count from a higher, metastable form."], "adsorption_energy_eV": {"r²SCAN+rVV10": -1.27, "rev-vdW-DF2": -0.92, "RPBE-D3": -0.72, "HSE06-D3": -1.41, "ωB97M-V": -1.14}, "agreement": "The 5 functionals agree on the sign. They span 0.69 eV, or 54% of r²SCAN+rVV10's value.", "lower_product_from_another_start": {"about": "So in r²SCAN+rVV10 the whole adsorbate is at best metastable. The barrier to this wasn't calculated and may be high, and other products may lie lower.", "binding": "It is split into SiH3 (bonded to the surface's O) and H (bonded to the surface's Ti). Within the adsorbate 1 Si–H bond opened. Within the slab 1 Ti–O bond opened.", "energy_from_the_same_zero_eV": {"r²SCAN+rVV10": -1.44, "rev-vdW-DF2": -1.17, "RPBE-D3": -1.06, "HSE06-D3": -1.7, "ωB97M-V": -1.6}}, "log10_of_the_desorption_rate_per_s": {"about": "Only an estimate, which takes the binding energy for the barrier. Its prefactor of 1e15 per second is assumed, and could be off by two or three powers of ten. Each 0.1 eV of error in the energy is about another, and r²SCAN+rVV10 mostly binds too strongly, so the true rate is probably higher, and may lie outside the range. A reaction may come first.", "150 °C": {"r²SCAN+rVV10": 0, "range_over_the_functionals": [-2, 6]}, "300 °C": {"r²SCAN+rVV10": 4, "range_over_the_functionals": [3, 9]}}, "in_r²SCAN+rVV10": {"geometry": {"about": "A bond here is a distance within 0.4 Å of the sum of two covalent radii, or 0.3 Å with H.", "binding": "Its Si is bonded to 1 O of the surface; 2 of its H are each bonded to 1 Ti of the surface.", "bonds_to_the_surface": {"adsorbate Si (which had bonds to 4 H) to surface O (which had bonds to 2 Ti)": {"ang": [1.64], "bond_index_ICOBI": [0.75]}, "adsorbate H (which had bonds to 1 Si) to surface Ti (which had bonds to 5 O)": {"ang": [1.89, 1.89], "bond_index_ICOBI": [0.32, 0.31]}}, "height_of_its_lowest_Si_over_the_outermost_O_ang": 1.48, "its_most_changed_bonds_free_and_adsorbed_ang": {"Si–H": [[1.481, 1.693], [1.481, 1.686], [1.481, 1.483], [1.481, 1.482]]}, "largest_move_in_the_slab_but_for_H_ang": {"Ti": 0.34}, "shortest_distance_to_its_periodic_images_ang": 7.95}, "parts_of_the_energy_eV": {"straining_the_slab": 1.19, "straining_the_adsorbate": 2.34, "joining_the_two_in_those_shapes": -4.8}, "rVV10's_term_within_the_whole_eV": -0.22, "bader_charges_e": {"net_on_the_adsorbate's_atoms": 0.28, "at_its_closest_bonds_before_and_after": {"adsorbate Si (which had bonds to 4 H)": [2.77, 2.93], "surface O (which had bonds to 2 Ti)": [-1.1, -1.48], "adsorbate H (which had bonds to 1 Si)": [-0.69, -0.64], "surface Ti (which had bonds to 5 O)": [2.29, 2.31]}}, "dipole_of_the_free_adsorbate_debye": 0.0, "shift_of_the_vacuum_level_on_adsorption_eV": 0.22, "vibrations": {"about": "Harmonic and unscaled. The slab is fixed but for atoms bonded to the adsorbate (unless 6.5 or more times as heavy as their partner), so some modes are partly the slab's. The zero-point change is with all of it fixed. The adsorbed list has only modes with over 12% of their kinetic energy on the adsorbate, so it may lack the Si–O stretching against the surface, in which mostly the slab's lighter atom moves. Modes against the surface are rough, and those under 100 cm⁻¹ aren't listed.", "free_per_cm": [2243, 2243, 2242, 2233, 977, 977, 908, 907, 907], "adsorbed_per_cm": [2213, 2198, 1520, 1443, 1373, 1338, 978, 901, 834, 819, 668, 502, 431, 341, 224, 191], "change_of_zero_point_energy_on_adsorption_eV": 0.09}, "structure": {"about": "In Å, from the slab's nearest atom, with z along the outward normal.", "cell_ang": [[11.325, 0.0, 0.0], [0.0, 11.325, 0.0], [0.0, 0.0, 25.0]], "adsorbate": ["Si 0.00 -0.03 1.64", "H 1.25 -0.03 2.44", "H -1.25 -0.03 2.44", "H 0.00 1.66 1.55", "H 0.00 -1.71 1.54"], "nearest_atoms_of_the_slab": ["O 0.00 0.00 0.00", "Ti 0.00 2.04 -0.29", "Ti 0.00 -2.21 -0.29", "O 0.00 3.83 0.18", "O 0.00 -3.93 0.17", "O 1.87 -1.96 -0.69", "O -1.86 -1.96 -0.69", "O 1.88 1.95 -0.70", "O -1.87 1.95 -0.70", "O -3.74 0.02 0.18", "O 3.74 0.02 0.18", "O 0.00 1.81 -2.29", "O 0.00 -2.12 -2.29"]}}, "orbital_levels_from_the_vacuum_eV": {"about": "A thin slab's edges differ from a thick crystal's, and may be those of either face. An empty level within 1.2 eV of the vacuum is left out.", "r²SCAN+rVV10": {"clean_slab_over_the_whole_zone": {"highest_filled": -6.82, "lowest_empty": -4.43}, "free_adsorbate": {"highest_filled": -8.83}, "clean_slab_on_the_mesh": {"highest_filled": -6.86, "lowest_empty": -4.22}, "with_the_adsorbate_on_the_mesh": {"highest_filled": -6.99, "lowest_empty": -4.46, "shares_of_those_on_the_adsorbate": [0.65, 0.0]}}, "HSE06": {"clean_slab_over_the_whole_zone": {"highest_filled": -7.5, "lowest_empty": -3.97}, "free_adsorbate": {"highest_filled": -9.45}, "clean_slab_on_the_mesh": {"highest_filled": -7.55, "lowest_empty": -3.75}, "with_the_adsorbate_on_the_mesh": {"highest_filled": -7.54, "lowest_empty": -3.99, "shares_of_those_on_the_adsorbate": [0.69, 0.0]}}}, "runs_below": "They are those on the slab with its adsorbate, and any that ran out of memory. The references' had like inputs, and are left out with their warnings. The first steps were stopped after six on purpose, which the DFT code can call a failure.", "run_times": ["search for poses with the learned potential PET-MAD-S 1.6.0 and D3 (113 atoms): 1,600 s on 16 vCPUs (AMD EPYC).", "r²SCAN+rVV10 first steps from several poses in the DFT code, 4 runs (113 atoms): 413 to 876 s each on 8 vCPUs (AMD EPYC).", "r²SCAN+rVV10 relaxation, 2 runs (113 atoms): 130 to 426 s each on 8 vCPUs (AMD EPYC).", "relaxations with a learned potential, and not DFT (113 atoms): 19 s on one shared H100.", "r²SCAN+rVV10 forces at displaced structures, for vibrations, in the DFT code (113 atoms): 3,436 s on 8 vCPUs (AMD EPYC).", "r²SCAN+rVV10 single point, 2 runs (113 atoms): 286 to 469 s each on 16 vCPUs (AMD EPYC, Intel Xeon).", "rev-vdW-DF2 and RPBE single points, 2 runs (113 atoms): 127 to 133 s each on 8 vCPUs (AMD EPYC).", "HSE06 single point, 2 runs (113 atoms): 25 to 29 s each on one H200.", "ωB97M-V single point, 2 runs (113 atoms): 63 to 74 s each on one H200."]}